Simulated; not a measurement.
{"formula": "RbK2H3", "space_group": "Immm", "property": "electric field gradients and quadrupole couplings", "method": {"name": "r²SCAN", "program": "dft", "known_error": "In our tests on 74 crystals, 83 quadrupole couplings of various elements lay typically 10% from the measured ones, and within 25% four times in five, though small ones can be far off."}, "notes": ["The gradients are for atoms at rest. Vzz is the tensor's principal value of largest size. A coupling is the size of eQVzz/h, for the isotope's tabulated quadrupole moment Q (Stone, IAEA, INDC(NDS)-0833, 2021). A site's number counts its element's sites in the structure's order.", "Our tests had no ²H.", "The remaining notes are on the crystal's structure and ground state.", "The gap in r²SCAN is typically 20 to 30% too narrow, by our tests."], "caution": "Some of these results are doubtful; see the notes after them.", "values": {"sites": {"Rb": {"Vzz_1e21_V_per_m2": 1.72, "asymmetry": 0.45, "isotope": "87Rb", "quadrupole_coupling_size_MHz": 5.55, "highest_NQR_line_MHz": 2.87}, "K": {"Vzz_1e21_V_per_m2": -0.39, "asymmetry": 0.95, "Vzz_axis": "along a", "isotope": "39K", "quadrupole_coupling_size_MHz": 0.563, "highest_NQR_line_MHz": 0.321}, "H1": {"Vzz_1e21_V_per_m2": 0.024, "asymmetry": 0.06, "isotope": "2H", "quadrupole_coupling_size_MHz": 0.0017, "highest_NQR_line_MHz": 0.0013}, "H2": {"Vzz_1e21_V_per_m2": -0.017, "asymmetry": 0.06, "isotope": "2H", "quadrupole_coupling_size_MHz": 0.0012, "highest_NQR_line_MHz": 0.0009}}}, "structure": {"cell": {"a": 4.074, "b": 5.795, "c": 12.265}, "sites": [["Rb", "2a", 0, 0, 0], ["K", "4i", 0, 0, 0.3324], ["H", "2d", 0.5, 0, 0.5], ["H", "4j", 0.5, 0, 0.1754]], "relaxed_in": "r²SCAN", "starting_structure": "a calculated one from the Alexandria database"}, "ground_state": {"method": "r²SCAN", "program": "dft", "energy_above_hull_meV_per_atom": 5, "magnetic_order": "none"}, "notes_on_the_results": {"notes": ["Where the asymmetry is near 1, Vzz's sign and axis say little."]}, "run_times": {"this_property": ["r²SCAN single point with electric field gradients (6 atoms, 243 k-points): 7 s on 4 vCPUs (Intel Xeon)."]}}